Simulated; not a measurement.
{"formula": "Al2O3", "space_group": "R-3c", "property": "a dopant's or impurity's charge states, levels and formation energy", "of": {"defect": "Ca on Al's site"}, "series": ["Guests on Al's site in Al2O3 (R-3c)", "Ca on Al's site in different crystals"], "results": {"r²SCAN": {"method": {"name": "r²SCAN supercell at one k-point, searched from several starting structures in PBEsol, with more supplied afterwards, corrected for its size, and set against HSE06's band edges, with the energies of the states that are stable or nearly so from a larger supercell of 190 atoms", "program": "VASP 6.6.1 for the supercells and the alignment of the band edges, and our DFT code for the host's permittivities, gap in HSE06 and competing phases, with our own scripts for the search, the relaxations and the size correction", "known_error": "As it's run here, 23 levels of single acceptors were 0.20 eV from measured ones on average, or 48% of their mean depth, and mostly too deep. It gave no value for 1 more, which may be the harder ones. The tests of the method as it's run here weren't blind: the calculation, and our rules for which values count, were refined after results on those cases had been seen, though nothing was fitted to them. With earlier builds and no larger supercell, a blind test missed our pass mark on 15 acceptors, whose depths were 0.20 eV from measured ones on average (75% of the mean depth), and mostly too large. Localised holes have come out as much as 0.8 eV too deep, which for Zn in Ga₂O₃ was 108% of the measured depth. Formation energies were checked only for 8 interstitial 3d metals in Si, and were 0.43 eV (16%) from measured ones on average, and mostly too low.", "formation_energies": "They are VASP's, all lowered by 0.17 eV, which is our DFT code's difference from it on single points at a charge of −1, each with its own elements. That is because VASP's PAW files here are lighter."}, "values": {"host_band_gap_in_HSE06_eV": 8.11, "stable_charges": [0, -1], "further_charges_may_be_stable": true, "transition_levels": [{"charges": "0/-1", "rests_on": "the carrier's orbital in the distorted cell without it, which avoids self-interaction", "above_valence_band_eV": 1.85, "below_conduction_band_eV": 6.26, "kind": "hole localised at the defect"}], "formation_energy_with_fermi_level_at_valence_band_top_eV": {"+1": 3.97, "0": 3.7, "-1": 5.55}, "formation_energy_with_fermi_level_in_mid_gap_eV": 1.49, "growth_for_these_energies": {"favours_the_defect": "most", "chemical_potentials_from_elements_at_0_K_eV": {"Ca": -5.62, "Al": -6.62}, "in_equilibrium_with": ["O₂ gas at 1000 K and 1 bar", "solid CaAl₂O₄ from the Materials Project"]}, "unpaired_electrons": {"0": 1, "-1": 0}, "capture_of_a_carrier": {"charge_before": 0, "captures": "electron", "zero_phonon_line_eV": 6.26, "relaxation_energy_eV": 1.53, "mean_phonon_energy_meV": 88, "huang_rhys_factor": 17.3, "classical_barrier_to_nonradiative_capture_eV": 3.66, "emission_peak_if_radiative_eV": 4.73, "emission_width_at_300_K_eV": 0.89}}, "bader_charges": {"method": "Bader's partition of r²SCAN's density in our DFT code, on VASP's structures and spins, in units of e. They are usually much smaller than formal charges.", "by_the_cell's_charge": {"−1": {"guest": 1.51, "atom_that_it_replaces": 2.6, "nearest_neighbours": [{"element": "O", "count": 6, "mean_charge": -1.69, "in_the_perfect_crystal": -1.73}]}}}, "second_code": {"method": "Our DFT code repeated the stable states in r²SCAN as single points on VASP's structures and spins, with its own PAW files and its own energies of the elements. It then searched each for a lower electronic state, with the spin free and the atoms held. The structures, the band edges, any change in a larger supercell and any hydrogen-like estimate are taken from the first calculation, so those aren't checked. For a localised carrier only the closed shell at its structure was repeated, since its energy is taken from that.", "levels_above_valence_band": {"(0/−1)": {"VASP_eV": 1.85, "dft_eV": 1.82, "difference_as_percent_of_the_gap": -0.4}}, "formation_energy_from_the_elements_in_mid_gap": {"VASP_eV": 2.67, "dft_eV": 2.49, "difference_as_percent": -6.6}, "search_by_charge": {"−1": "It found no state more than 0.05 eV lower."}}}, "HSE06": {"method": {"name": "HSE06 supercell at one k-point, with the atoms relaxed from where r²SCAN left them after a search in PBEsol, and also from where the other hybrid did, and from the structures that were supplied afterwards, and corrected for its size, with r²SCAN's changes of energy in a larger supercell of 190 atoms", "program": "Our DFT code, after the semilocal runs in VASP 6.6.1, with our own scripts for the search, the relaxations and the size correction", "known_error": "As it's run here, 22 levels of single acceptors were 0.12 eV from measured ones on average, or 29% of their mean depth. It gave no value for 2 more, which may be the harder ones. The tests of the method as it's run here weren't blind: the calculation, and our rules for which values count, were refined after results on those cases had been seen, though nothing was fitted to them. It usually binds a localised hole less deeply than the study in r²SCAN does."}, "values": {"host_band_gap_eV": 8.12, "stable_charges": [1, 0, -1], "further_charges_may_be_stable": true, "transition_levels": [{"charges": "+1/0", "above_valence_band_eV": 0.58, "below_conduction_band_eV": 7.54}, {"charges": "0/-1", "above_valence_band_eV": 0.95, "below_conduction_band_eV": 7.17}], "capture_of_a_carrier": {"charge_before": 0, "captures": "electron", "zero_phonon_line_eV": 7.17, "relaxation_energy_eV": 1.65, "mean_phonon_energy_meV": 88, "huang_rhys_factor": 18.8, "classical_barrier_to_nonradiative_capture_eV": 4.63, "emission_peak_if_radiative_eV": 5.52, "emission_width_at_300_K_eV": 0.92}}}, "DD-RSH-CAM": {"method": {"name": "DD-RSH-CAM supercell at one k-point, with the atoms relaxed from where r²SCAN left them after a search in PBEsol, and from the structures that were supplied afterwards, and corrected for its size, with r²SCAN's changes of energy in a larger supercell of 190 atoms", "program": "Our DFT code, after the semilocal runs in VASP 6.6.1, with our own scripts for the search, the relaxations and the size correction", "known_error": "As it's run here, 20 levels of single acceptors were 0.53 eV from measured ones on average, or 122% of their mean depth, and mostly too deep. We count that as a miss. It gave no value for 4 more, which may be the harder ones. The tests of the method as it's run here weren't blind: the calculation, and our rules for which values count, were refined after results on those cases had been seen, though nothing was fitted to them. Localised holes have come out over 1 eV too deep, which for Li in MgO is over 150% of the measured depth."}, "values": {"host_band_gap_eV": 9.99, "stable_charges": [1, 0, -1], "further_charges_may_be_stable": true, "transition_levels": [{"charges": "+1/0", "above_valence_band_eV": 1.98, "below_conduction_band_eV": 8.01}, {"charges": "0/-1", "above_valence_band_eV": 2.19, "below_conduction_band_eV": 7.8}], "capture_of_a_carrier": {"charge_before": 0, "captures": "electron", "zero_phonon_line_eV": 7.8, "relaxation_energy_eV": 1.91, "mean_phonon_energy_meV": 89, "huang_rhys_factor": 21.4, "classical_barrier_to_nonradiative_capture_eV": 4.53, "emission_peak_if_radiative_eV": 5.89, "emission_width_at_300_K_eV": 1.0}}}}, "agreement": "The functionals r²SCAN, HSE06 and DD-RSH-CAM agree that this defect can turn negative (an acceptor level), but not on whether it can also turn positive (a donor level): in r²SCAN it is stable at a charge of 0 and −1; in HSE06 and DD-RSH-CAM at +1, 0 and −1. A level counts here however deep it is, and needn't dope the crystal. Further charges may be stable in each. Of the levels that can be compared, (+1/0) differs most: HSE06 and DD-RSH-CAM put it 7% and 20% of the way up their gaps, and differ by 13% of the gap. These results aren't independent: they share the structures that were supplied, the hybrids otherwise start from r²SCAN's structures and spins, or from each other's, and try no other charge, and r²SCAN takes HSE06's band edges. At a charge of +1 their spins differ, with a net moment of 0 μB in r²SCAN, 2 μB in HSE06 and 0 μB in DD-RSH-CAM.", "formation_energy_from_the_elements_in_mid_gap": {"about": "The guest comes from its element at 0 K, and any atom that it replaces returns to its own, so no compound limits their chemical potentials. The Fermi level is in the middle of HSE06's gap, and each method has its own lowest charge there. The elements have r²SCAN's structures and magnetic orders in each method, but for weak moments and moves worth under 0.05 eV, and any change that r²SCAN found in a larger supercell is added in each. Unless it's noted otherwise, the r²SCAN and rev-vdW-DF2 values are VASP's, shifted by our DFT code's difference from it on single points in r²SCAN. The HSE06 value comes from the same code and supercells as its levels, with no dispersion forces. The rev-vdW-DF2 value comes from single points in VASP on r²SCAN's structures and spins, at each charge within 0.5 eV of the lowest in r²SCAN. HSE06's and rev-vdW-DF2's formation energies haven't been checked against measurements.", "r²SCAN": {"program": "VASP, shifted towards our DFT code", "charge": -1, "energy_eV": 2.49}, "HSE06": {"program": "our DFT code", "charge": -1, "energy_eV": 2.47, "by_charge_with_fermi_level_at_valence_band_top_eV": {"+1": 5.0, "0": 5.58, "−1": 6.53}}, "rev-vdW-DF2": {"program": "VASP, shifted towards our DFT code", "charge": -1, "energy_eV": 2.41}, "agreement": {"on_the_sign": "they agree", "spread_eV": 0.08, "spread_as_percent_of_the_mean_size": 3}}, "explaining_quantities": {"about": "These are for the first supercell, and the charges that came out stable, except those whose energy is only an estimate. Each functional relaxes from the last one's structure, and stops once it's predicted to gain under 8 meV more (16 in r²SCAN, after its first step), so distances may be a few hundredths of an Å off its own minimum, or still the last one's. One k-point can split bonds that should be equal, by as much as 6% for a soft centre in a narrow gap, and so a splitting of that size doesn't show a real distortion. A guest's move off its site may be false too. Orbitals are Kohn–Sham ones at the supercell's one k-point, which misses the band edges, and count from that functional's own valence-band top with no correction for the cell's charge, so they aren't transition levels. The nearest atoms needn't all be bonded.", "host_band_edges_on_r²SCAN's_structure_with_the_mean_potentials_aligned": {"r²SCAN": {"valence_band_top_eV": 0.0, "conduction_band_bottom_eV": 7.15}, "HSE06": {"valence_band_top_eV": -0.88, "conduction_band_bottom_eV": 7.23}}, "host_static_permittivity_in_r²SCAN_principal_values": [9.4, 9.4, 11.4], "r²SCAN": {"moments_and_shares": "within VASP's atomic spheres", "nearest_atoms_of_the_replaced_atom_Å": {"O": [1.86, 1.86, 1.86, 1.97, 1.97, 1.97]}, "by_charge": {"0": {"nearest_atoms_Å": {"O": [2.07, 2.08, 2.13, 2.28, 2.28, 2.32]}, "guest_off_its_site_Å": 0.31, "largest_move_of_a_host_atom_Å": 0.47, "percent_of_the_trapped_carrier_on_the_guest": 4}, "-1": {"nearest_atoms_Å": {"O": [2.08, 2.08, 2.08, 2.29, 2.29, 2.29]}, "guest_off_its_site_Å": 0.26, "largest_move_of_a_host_atom_Å": 0.33, "the_cell's_moment_μB": 0, "highest_filled_orbital": {"eV": 0.47, "percent_on_the_guest": 3}, "lowest_empty_orbital": {"eV": 8.19, "percent_on_the_guest": 2}}}}, "HSE06": {"moments_and_shares": "Hirshfeld's and Voronoi's, in our DFT code", "nearest_atoms_of_the_replaced_atom_Å": {"O": [1.86, 1.86, 1.86, 1.97, 1.97, 1.97]}, "by_charge": {"+1": {"nearest_atoms_Å": {"O": [2.08, 2.15, 2.15, 2.26, 2.29, 2.29]}, "guest_off_its_site_Å": 0.31, "largest_move_of_a_host_atom_Å": 0.45, "the_cell's_moment_μB": 2, "moment_on_the_guest_μB": 0.05, "highest_filled_orbital": {"eV": 0.13, "percent_on_the_guest": 2}, "lowest_empty_orbital": {"eV": 1.74, "percent_on_the_guest": 3}}, "0": {"nearest_atoms_Å": {"O": [2.07, 2.07, 2.14, 2.27, 2.28, 2.32]}, "guest_off_its_site_Å": 0.3, "largest_move_of_a_host_atom_Å": 0.47, "the_cell's_moment_μB": 1, "moment_on_the_guest_μB": 0.02, "highest_filled_orbital": {"eV": 0.26, "percent_on_the_guest": 2}, "lowest_empty_orbital": {"eV": 2.13, "percent_on_the_guest": 3}}, "-1": {"nearest_atoms_Å": {"O": [2.06, 2.06, 2.06, 2.27, 2.27, 2.27]}, "guest_off_its_site_Å": 0.26, "largest_move_of_a_host_atom_Å": 0.31, "the_cell's_moment_μB": 0, "highest_filled_orbital": {"eV": 0.36, "percent_on_the_guest": 2}, "lowest_empty_orbital": {"eV": 9.19, "percent_on_the_guest": 1}}}}, "DD-RSH-CAM": {"moments_and_shares": "Hirshfeld's and Voronoi's, in our DFT code", "nearest_atoms_of_the_replaced_atom_Å": {"O": [1.86, 1.86, 1.86, 1.97, 1.97, 1.97]}, "by_charge": {"+1": {"nearest_atoms_Å": {"O": [2.09, 2.09, 2.25, 2.28, 2.28, 2.38]}, "guest_off_its_site_Å": 0.36, "largest_move_of_a_host_atom_Å": 0.69, "the_cell's_moment_μB": 0, "highest_filled_orbital": {"eV": 0.17, "percent_on_the_guest": 2}, "lowest_empty_orbital": {"eV": 8.03, "percent_on_the_guest": 5}}, "0": {"nearest_atoms_Å": {"O": [2.08, 2.08, 2.15, 2.27, 2.27, 2.32]}, "guest_off_its_site_Å": 0.3, "largest_move_of_a_host_atom_Å": 0.48, "the_cell's_moment_μB": 1, "moment_on_the_guest_μB": 0.02, "highest_filled_orbital": {"eV": 0.22, "percent_on_the_guest": 2}, "lowest_empty_orbital": {"eV": 4.82, "percent_on_the_guest": 3}}, "-1": {"nearest_atoms_Å": {"O": [2.07, 2.07, 2.07, 2.27, 2.27, 2.27]}, "guest_off_its_site_Å": 0.25, "largest_move_of_a_host_atom_Å": 0.32, "the_cell's_moment_μB": 0, "highest_filled_orbital": {"eV": 0.29, "percent_on_the_guest": 2}, "lowest_empty_orbital": {"eV": 11.14, "percent_on_the_guest": 1}}}}}, "structure": {"host": {"relaxed_in": "r²SCAN", "relaxed_by": "our DFT code", "cell": {"a": 4.759, "c": 12.996}, "sites": [["Al", "12c", 0, 0, 0.1481], ["O", "18e", 0.3064, 0, 0.25]], "starting_structure": "a measured one from the Crystallography Open Database"}, "defect_in_r²SCAN": {"supercell_vectors_Å": [[-4.759, -8.244, 0.0], [-9.519, 0.0, 0.0], [-4.759, -2.748, -8.664]], "the_16_nearest_atoms_from_the_guest_by_charge_Å": {"0": [["O", 0.94, -1.76, -0.57], ["O", 1.16, 1.62, -0.58], ["O", -2.04, 0.17, -0.59], ["O", -0.68, -1.35, 1.7], ["O", -0.74, 1.31, 1.71], ["O", 1.59, 0.03, 1.69], ["Al", 0.07, 0.0, 2.87], ["Al", -2.34, 1.41, 0.89], ["Al", 0.09, -2.76, 0.81], ["Al", 2.45, 1.39, 0.8], ["O", -0.85, -1.33, -2.61], ["O", -0.63, 1.45, -2.65], ["O", -1.58, 2.61, -0.53], ["O", -1.39, -2.72, -0.53], ["Al", 0.1, 2.8, -1.39], ["Al", -2.4, -1.44, -1.44]], "-1": [["O", 0.89, -1.77, -0.63], ["O", -1.98, 0.13, -0.63], ["O", 1.09, 1.65, -0.63], ["O", -0.73, -1.37, 1.68], ["O", 1.55, 0.05, 1.68], ["O", -0.82, 1.32, 1.68], ["Al", 0.0, 0.0, 2.83], ["Al", 0.02, -2.77, 0.76], ["Al", -2.41, 1.37, 0.76], ["Al", 2.39, 1.41, 0.76], ["O", -1.45, -2.73, -0.58], ["O", 3.09, 0.11, -0.58], ["Al", -2.43, -1.39, -1.44], ["O", -1.64, 2.63, -0.58], ["Al", 2.42, -1.41, -1.44], ["Al", 0.01, 2.8, -1.44]]}}}, "notes": {"on all the methods": ["Charges from +1 to −1 were calculated, in a supercell of 80 atoms whose images lie 9.5 Å apart. There, at one mean-value k-point, away from Γ, VASP relaxed 23 defect structures with PBEsol, and then, with r²SCAN, the best at each charge that the defect held. A relaxation stops, often at its first step in the second functional, once it is predicted to gain under 4 meV more in the first or 8 meV in the second (16 after its first step), and that gain is counted. One that runs out of steps may have up to 50 meV left. The size correction (after Kumagai and Oba) uses a static permittivity of 9.4 to 11.4 by axis. Of the structures in PBEsol, 4 began from random distortions, at a charge of −1. Where PBEsol left other forms near the best there, the lowest few were relaxed in r²SCAN too. That stage found no clearly lower state that is counted. After all that, one more structure was supplied, since other runs of ours suggested a lower state or a further stable charge. At +1 there was one from a separate search of ours for the same defect, in r²SCAN and HSE06, whose moves of the atoms were copied from a wider supercell. That one was relaxed in r²SCAN in the first supercell and, if it was sound there, in the larger one, which decides. That lowered r²SCAN's own state by 0.37 eV at +1. No such find was supplied at other charges, whose changes in the larger supercell stay as they were.", "Only the nearest neighbours are listed, so longer bonds may be left out.", "Every value leaves out spin–orbit coupling, which in r²SCAN hardly changes the host's gap.", "The host was relaxed with its symmetry kept. On a coarser k-mesh that both codes took, VASP's gap with the supercell's PAW files differs from our DFT code's in HSE06 by −0.025 eV (−0.3%), and in DD-RSH-CAM by −0.117 eV (−1.2%). The conduction-band bottom is set by our DFT code's gap, so depths below it from VASP's cells would change by as much against VASP's own.", "DD-RSH-CAM's share of exact exchange comes from the electronic permittivity in r²SCAN, and wasn't made self-consistent. Fitted to the screening in the random-phase approximation on r²SCAN's bands, its inverse range is 1.56 Å⁻¹.", "The search can still miss a lower structure. In 91 settled defects of a random sample, twelve further random starting structures at each charge that they held lowered the least energy at some Fermi level by over 0.1 eV in 11, in r²SCAN's first supercell. The median of those falls was 0.4 eV (17% of the gap), and the largest 1.9 eV. Counting unstable charges too, 27 of 424 states fell by over 0.1 eV. This record's values include no such further random structures.", "To scale any error here, 0.1 eV is 1.2% of this crystal's gap in HSE06. The tests and other runs of ours that the methods' notes cite mostly used earlier builds of the programs."], "on r²SCAN": ["Aligned by the mean electrostatic potential, HSE06's valence-band top lies 0.88 eV below r²SCAN's, and its conduction-band bottom 0.07 eV above r²SCAN's, whose gap is 7.15 eV with the supercell's settings. Unless it is said below, a deep level stays put while those edges move, so its depth changes by that edge's shift.", "With r²SCAN, VASP also relaxed the states that are stable or nearly so in a larger supercell, of 190 atoms whose images lie 12.7 Å apart, and corrected them likewise. That changed their energies by +0.17 eV at +1, +0.07 eV at 0 with the hole trapped and −0.14 eV at −1. The results include those changes, while the structures are the first cell's. Any other charge takes the change of the nearest one that was repeated without a trapped carrier. Counting from the valence-band top, the first cell alone gave (0/−1) at 2.06 eV. A still larger cell might move (0/−1) and the formation energy by up to as much again, either way.", "At the level (0/−1) the hole is localised on a pair of O that were 2.32 Å apart. Its energy is taken from the orbital that it empties, in the distorted cell with that orbital filled, since r²SCAN would spread it out, and moves with the valence-band top from r²SCAN to HSE06. It isn't known whether the defect can turn positive, since no starting structure in the search itself put a second hole into the first one's distortion.", "At a charge of −1, it has 6 O at 2.08 to 2.29 Å, where Al had 6 O at 1.86 to 1.97 Å, and lies 0.3 Å off the site. At a charge of 0 the defect has the localised hole. It is shared by two O, which close from 2.32 to 2.11 Å and hold 46% and 40% of its orbital.", "At a charge of +1 it or the atoms near it can rearrange, but the best such structure that was found misses being stable by 0.28 eV where it comes nearest: it has 6 O at 2.08 to 2.40 Å, where Al had 6 O at 1.86 to 1.97 Å, and lies 0.4 Å off the site, and two O have formed a bond of 1.52 Å.", "At a charge of 0 the defect can capture an electron from the conduction-band bottom, which frees 6.26 eV. The atoms then move, by 1.5 amu^½ Å in mass-weighted distance, and give 1.53 eV to phonons, so the emission peaks at 4.73 eV. That relaxation includes its change of −0.04 eV from the first supercell to the larger one in r²SCAN, since that cell changed the two charges' energies unequally. Of the first supercell's 1.57 eV, 0.50 eV is the correction for the cell's size, mostly for the ions' polarisation beyond it. The motion and its forces are only those within the cell. By the forces that set off that motion, the phonons' mean energy is 88 meV, and so the Huang–Rhys factor is 17. That makes the band 0.87 eV wide at half its height in the cold, and 0.89 eV at 300 K. The two states' parabolas cross 3.7 eV up, which is the classical barrier to capture without light. Any error in HSE06's gap passes into these energies. Stiff modes rule the phonons' mean energy, so the Huang–Rhys factor is a lower bound. In our tests of an earlier version of this method in GaN, emission peaks were 0.15 to 0.9 eV too low, or 4 to 26% of its gap.", "By this method a hole also traps itself in the perfect crystal, by 0.80 eV, so no more than the rest of its depth binds it to the defect.", "O₂ is taken as no richer than at 1000 K and 1 bar, and all else is at 0 K. With the Fermi level less than 2.56 eV below the conduction-band bottom its energy is below zero, so it would form until it had pushed the Fermi level back.", "HSE06 often makes so wide a gap too narrow, by a few tenths of an eV or, in the widest, by over 2 eV, so levels may lie further from one edge or both than is given, and one just inside the true gap may be missed. The edges' error also passes into the formation energies of charged states, and of those with a shallow or localised carrier.", "The chemical potentials rest on energies at 0 K in r²SCAN, by our DFT code, of the elements, the host and any competing phases, each relaxed within its symmetry and searched for lower magnetic states in small cells. Those phases were picked from lists of known and predicted crystals by earlier calculations and learned potentials' estimates, so one may have been missed. Unmeasured cells that seem to be only the host with a little of the guest weren't counted."], "on HSE06": ["Our DFT code then relaxed the perfect cell and six of the defect's structures in HSE06, on the same lattice. The perfect cell's atoms hardly moved. The valence-band top and the gap of 8.12 eV are HSE06's by our DFT code for the crystal's own cell, whose atoms were relaxed likewise, but on a k-mesh and with its symmetry kept. That widened the gap by 0.01 eV.", "At each structure's end our DFT code searched for a lower electronic state, with the net spin free. The atoms were held in that search, so it can miss a state that is lower only once they have moved. For the states that count it found none more than 0.03 eV lower.", "At a charge of +1 the defect was also relaxed from the structure and spin that it has in DD-RSH-CAM, which gave the state that counts, whose gain on relaxing is from there. Last, this hybrid relaxed the defect straight from each supplied structure. At +1 that gave no clearly lower state that is counted.", "With r²SCAN, VASP also relaxed the states that are stable or nearly so in a larger supercell, of 190 atoms whose images lie 12.7 Å apart, and corrected them likewise. That changed their energies by +0.17 eV at +1, +0.07 eV at 0 and −0.14 eV at −1. HSE06 wasn't run in that cell, and its energies at those charges are given the same changes. A still larger cell might move a level by up to as much again, either way. Any other charge takes the change of the nearest one that was repeated without a trapped carrier. Where its own hole is spread and not trapped, that state takes the change of the one without it.", "As the Fermi level rises through the gap, the defect's charge goes from +1 to 0, then −1. (+1/0) lies 0.58 eV above the valence-band top and 7.54 eV below the conduction-band bottom. (0/−1) lies 0.95 eV above the valence-band top and 7.17 eV below the conduction-band bottom.", "Counting from the valence-band top, the study from r²SCAN's energies, in HSE06's gap of 8.11 eV on r²SCAN's structure, has (0/−1) at 1.85 eV. That study's energy at a charge of 0 isn't plain r²SCAN's, whose self-interaction tends to spread a carrier. The trapped hole's energy is taken from its orbital, as calculated in the same structure without that carrier.", "At a charge of −1, it has 6 O at 2.06 to 2.27 Å, where Al had 6 O at 1.86 to 1.97 Å, and lies 0.3 Å off the site. At a charge of 0, with one unpaired electron and 84% of the atoms' spin on two O, it has 6 O at 2.07 to 2.32 Å, where Al had 6 O at 1.86 to 1.97 Å, and lies 0.3 Å off the site. At a charge of +1, with two unpaired electrons and 84% of the atoms' spin on four O, it has 6 O at 2.08 to 2.29 Å, where Al had 6 O at 1.86 to 1.97 Å, and lies 0.3 Å off the site.", "The defect's own relaxation in HSE06 gained 0.03 eV at +1, 0.01 eV at 0 and 0.02 eV at −1. With self-interaction taken out, the study in r²SCAN traps a hole 1.85 eV from the valence-band top, at a charge of 0. Methods can differ by half an eV or more on such a carrier, even on one structure.", "At a charge of 0 the defect can capture an electron from the conduction-band bottom, which frees 7.17 eV. The atoms then move, by 1.6 amu^½ Å in mass-weighted distance, and give 1.65 eV to phonons, so the emission peaks at 5.52 eV. Of that relaxation, 0.45 eV is the correction for the cell's size, mostly for the ions' polarisation beyond it. The motion and its forces are only those within the cell. By the forces that set off that motion, the phonons' mean energy is 88 meV, and so the Huang–Rhys factor is 19. That makes the band 0.89 eV wide at half its height in the cold, and 0.92 eV at 300 K. The two states' parabolas cross 4.6 eV up, which is the classical barrier to capture without light. Any error in HSE06's gap passes into these energies. Stiff modes rule the phonons' mean energy, so the Huang–Rhys factor is a lower bound. This hybrid's light, as it's calculated here, wasn't checked against measurement.", "No starting structure in the search itself put a second hole into the first one's distortion, so a state with two may lie lower than any here, which would deepen its level or add one.", "In the study in r²SCAN, the last hole at a charge of +1 is bound hardly more deeply, if at all, than one that traps itself in the perfect crystal, which gains 0.80 eV with its self-interaction avoided. So it may belong or pass to the host, and that charge may not be stable. HSE06 often makes so wide a gap too narrow, by a few tenths of an eV or, in the widest, by over 2 eV, so levels may lie further from one edge or both than is given, and one just inside the true gap may be missed.", "The search can miss holes that are trapped on separate anions, and the hybrid was given a further start for them only where its notes say so, on one choice of atoms. So a state with several holes may lie lower than any here, by some tenths of an eV or more, which would move or add levels on the valence band's side."], "on DD-RSH-CAM": ["Our DFT code then relaxed the perfect cell and six of the defect's structures in DD-RSH-CAM, on the same lattice. The perfect cell's atoms hardly moved. The valence-band top and the gap of 9.99 eV are DD-RSH-CAM's by our DFT code for the crystal's own cell, whose atoms were relaxed likewise, but on a k-mesh and with its symmetry kept. That widened the gap by 0.01 eV. DD-RSH-CAM's share of exact exchange falls from 100% at short range to 32% at long range, which is the inverse of the crystal's electronic permittivity, and is half way between at 0.3 Å.", "At each structure's end our DFT code searched for a lower electronic state, with the net spin free. The atoms were held in that search, so it can miss a state that is lower only once they have moved. For the states that count it found none more than 0.03 eV lower.", "Last, this hybrid relaxed the defect straight from each supplied structure. At +1 that gave the state that counts, whose gain on relaxing is from there.", "With r²SCAN, VASP also relaxed the states that are stable or nearly so in a larger supercell, of 190 atoms whose images lie 12.7 Å apart, and corrected them likewise. That changed their energies by +0.17 eV at +1, +0.07 eV at 0 and −0.14 eV at −1. DD-RSH-CAM wasn't run in that cell, and its energies at those charges are given the same changes. A still larger cell might move a level by up to as much again, either way. Any other charge takes the change of the nearest one that was repeated without a trapped carrier. Where its own hole is spread and not trapped, that state takes the change of the one without it.", "As the Fermi level rises through the gap, the defect's charge goes from +1 to 0, then −1. (+1/0) lies 1.98 eV above the valence-band top and 8.01 eV below the conduction-band bottom. (0/−1) lies 2.19 eV above the valence-band top and 7.80 eV below the conduction-band bottom.", "Counting from the valence-band top, the study from r²SCAN's energies, in HSE06's gap of 8.1 eV, has (0/−1) at 1.85 eV. That puts (0/−1) 6.26 eV below HSE06's conduction-band bottom. That study's energy at a charge of 0 isn't plain r²SCAN's, whose self-interaction tends to spread a carrier. The trapped hole's energy is taken from its orbital, as calculated in the same structure without that carrier.", "At a charge of −1, it has 6 O at 2.07 to 2.27 Å, where Al had 6 O at 1.86 to 1.97 Å, and lies 0.3 Å off the site. At a charge of 0, with one unpaired electron and 89% of the atoms' spin on two O, it has 6 O at 2.08 to 2.32 Å, where Al had 6 O at 1.86 to 1.97 Å, and lies 0.3 Å off the site. At a charge of +1, it has 6 O at 2.09 to 2.38 Å, where Al had 6 O at 1.86 to 1.97 Å, and lies 0.4 Å off the site, and two O have formed a bond of 1.45 Å.", "The defect's own relaxation in DD-RSH-CAM gained 0.32 eV at +1, 0.03 eV at 0 and 0.02 eV at −1. With self-interaction taken out, the study in r²SCAN traps a hole 1.85 eV from the valence-band top, at a charge of 0. Methods can differ by half an eV or more on such a carrier, even on one structure.", "At a charge of 0 the defect can capture an electron from the conduction-band bottom, which frees 7.80 eV. The atoms then move, by 1.7 amu^½ Å in mass-weighted distance, and give 1.91 eV to phonons, so the emission peaks at 5.89 eV. Of that relaxation, 0.46 eV is the correction for the cell's size, mostly for the ions' polarisation beyond it. The motion and its forces are only those within the cell. By the forces that set off that motion, the phonons' mean energy is 89 meV, and so the Huang–Rhys factor is 21. That makes the band 0.97 eV wide at half its height in the cold, and 1.00 eV at 300 K. The two states' parabolas cross 4.5 eV up, which is the classical barrier to capture without light. Any error in DD-RSH-CAM's gap passes into these energies. Stiff modes rule the phonons' mean energy, so the Huang–Rhys factor is a lower bound. This hybrid's light, as it's calculated here, wasn't checked against measurement.", "No starting structure in the search itself put a second hole into the first one's distortion, so a state with two may lie lower than any here, which would deepen its level or add one.", "The charge 0 is stable by only 0.10 eV, which is within this method's error, so it may not be stable at all. In the study in r²SCAN, the last hole at a charge of +1 is bound hardly more deeply, if at all, than one that traps itself in the perfect crystal, which gains 0.80 eV with its self-interaction avoided. So it may belong or pass to the host, and that charge may not be stable. In our tests on oxides of Zn, Cd or main-group metals, DD-RSH-CAM's gap was usually wider than the measured one, in nine of them by 0.7 eV on average. So this gap may be too wide, and levels may lie nearer one edge or both than is given.", "The search can miss holes that are trapped on separate anions, and the hybrid was given a further start for them only where its notes say so, on one choice of atoms. So a state with several holes may lie lower than any here, by some tenths of an eV or more, which would move or add levels on the valence band's side.", "This Ca has no valence electron left to give once the defect's charge is −1, so at +1 the further holes are on the host's atoms."]}, "run_times": ["HSE06 single point, with a search for lower states, in our DFT code (80 atoms): 145 s on 8 vCPUs (AMD EPYC).", "HSE06 relaxation, with a search for lower states, in our DFT code (80 atoms): 60 s on 8 vCPUs (AMD EPYC).", "HSE06 band edges of the host in our DFT code (10 atoms): 10 s on 16 vCPUs (AMD EPYC).", "HSE06 relaxation of the host's own cell in our DFT code (10 atoms): 27 s on 8 vCPUs (Intel Xeon).", "HSE06 band edges of the host in our DFT code (10 atoms): 23 s on 8 vCPUs (AMD EPYC).", "HSE06 relaxation, with a search for lower states, in our DFT code, 4 runs (80 atoms): 16 to 38 s each on one H200.", "HSE06 relaxation, with a search for lower states, in our DFT code, 2 runs (80 atoms): 16 s each on one H100.", "DD-RSH-CAM single point, with a search for lower states, in our DFT code (80 atoms): 190 s on 8 vCPUs (AMD EPYC).", "DD-RSH-CAM relaxation, with a search for lower states, in our DFT code (80 atoms): 142 s on 8 vCPUs (AMD EPYC).", "DD-RSH-CAM band edges of the host in our DFT code (10 atoms): 16 s on 16 vCPUs (AMD EPYC).", "DD-RSH-CAM relaxation of the host's own cell in our DFT code (10 atoms): 128 s on 8 vCPUs (Intel Xeon).", "DD-RSH-CAM band edges of the host in our DFT code (10 atoms): 110 s on 8 vCPUs (Intel Xeon).", "DD-RSH-CAM relaxation, with a search for lower states, in our DFT code, 5 runs (80 atoms): 27 to 57 s each on one H200.", "HSE06 single point, with a search for lower states, in our DFT code (80 atoms): 11 s on one H200.", "DD-RSH-CAM relaxation, with a search for lower states, in our DFT code (80 atoms): 27 s on one H100.", "DD-RSH-CAM single point, with a search for lower states, in our DFT code (80 atoms): 16 s on one H200.", "HSE06 single point of a reference in our DFT code, 2 runs (1 atoms): 11 to 13 s each on 8 vCPUs (AMD EPYC).", "r²SCAN single point, with a search for lower states, in our DFT code, 3 runs (80 atoms): 42 to 57 s each on 8 vCPUs (AMD EPYC, Intel Xeon).", "r²SCAN single point of a reference in our DFT code, 2 runs (1 atoms): 3 s each on 8 vCPUs (AMD EPYC)."]}